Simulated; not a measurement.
{"material": "amorphous SiO₂/largely crystalline HfO₂ with an oxide layer of 50% Mg and 50% Ti", "family": "dipole layers between amorphous silica and largely crystalline hafnia", "design": {"dopant": "Mg", "codopant": "Ti", "share": 50}, "added_cations_1e14_per_cm2": {"Mg": 3.63, "Ti": 3.63}, "method": "Learned potentials made this structure. NEP89 quenched the two films, and PET-MAD relaxed them, and then, with every mass set to 25 u, melted the middle of the stack at 5000 K, held it at 3200 K for 4.5 ps, cooled it to 1400 K in 9 ps and then to 100 K, and relaxed it. r²SCAN at 500 eV (PAW, Γ point, dipole correction) then relaxed it for up to 12 steps, towards 0.12 eV/Å. Atoms tagged 0 stayed where the potentials put them, and those tagged 2 moved as one body. The undoped stacks' and crystalline oxides' values were calculated beforehand in the DFT code, with the same PAW files. A threshold shift is the vacuum step of a blank, which is the same stack with a layer of HfO₂, less this stack's.", "check_against_measurements": "This method missed its check: for six elements, differences between mean shifts were 0.32 V off, where 0.25 was allowed and predicting no change gives 0.44. That supports a large change's direction, and not its size. The other quantities are unchecked. Measured with Ti alone, in other stacks: about +0.25 V for 1 nm of its oxide (Maeng et al., Applied Physics Letters 96, 082905, 2010).", "limits": "There is no silicon channel, gate metal or fixed charge, and the layer was put at the interface by hand. The potentials have no explicit long-range electrostatics. PET-MAD's energies favour large dipoles more than r²SCAN's do, so it probably exaggerates differences between layers. The slab's free faces can set its gap. The melt's height is fixed by an assumed volume for each oxide, which the added thickness mostly repeats.", "note": "This is one small glass. Its step scatters from glass to glass by 0.6 to 1.2 V, depending on the layer, so only the mean of many is a prediction. A state's shares are as the DFT code divides it among the atoms, and another division would give other shares.", "zero_of_the_shifts": "The blank only adds HfO₂ to HfO₂, which should shift nothing, yet its vacuum step lies 0.26 ± 0.05 V from that of the stack with no layer, for an unknown cause. So the zero of these shifts is unsure by about that much, and those from the blank were mostly more negative than the measured ones. This layer's mean shift is negative from the blank and positive from the stack with no layer, so the calculation doesn't show which way it moves a threshold.", "threshold_shift_of_all_cells_V": {"mean": -0.203, "standard_error": 0.084, "cells": 128, "mean_from_the_stack_with_no_layer": 0.062}, "r2SCAN": {"vacuum_step_hafnia_less_silica_eV": -1.583, "slab_gap_eV": 3.125, "highest_filled_state_shares": {"O": 0.92, "Si": 0.0, "Hf": 0.02, "Mg": 0.02, "Ti": 0.04}, "lowest_empty_state_shares": {"O": 0.2, "Si": 0.01, "Hf": 0.01, "Mg": 0.0, "Ti": 0.78}, "threshold_shift_V": 0.293, "largest_force_left_eV_per_angstrom": 0.457, "dopants": {"Mg": {"effective_coordination_number": 4.83, "oxygen_bond_angstrom": 2.058, "share_of_its_oxygens_on_Si": 0.37, "share_of_its_oxygens_on_Hf": 0.74}, "Ti": {"effective_coordination_number": 3.92, "oxygen_bond_angstrom": 1.842, "share_of_its_oxygens_on_Si": 0.59, "share_of_its_oxygens_on_Hf": 0.35}}, "Si_O_Si_bridges": 39, "oxygens_on_one_Si": 18, "O_O_bonds": 0}, "structure_from_the_learned_potentials": {"cell_angstrom": [10.5, 10.5, 28.0], "elements": "O O O Si O Si Si Si Si O O O Si O O Si O O Si O Si O O Si O Si O Si O Si O O O O O Si O O Si O Si O O O O O O Si O O O O O O O Si O Si Si Si Si O Si O O O O O Si O O O O Hf O Hf Hf O O O O O O O O O Hf Hf O O O Hf O Hf O O O O Hf O Hf O O O Hf O Hf Hf O O O O Hf Hf Hf O Hf Hf O Hf O O O Hf Hf Hf O O O Hf O Hf O O O O O O O O Hf O O O O O Mg O Ti Mg O O O O O O O O Ti Ti Ti O Mg Mg", "tags": "10100111100101111100001100001000111111010101001000010001111010110101010022122122122221112121112222212211211121221221111211112212122111212111122211111111111111111111", "positions_angstrom": [[1.032, 4.813, 15.692], [8.64, 5.703, 7.331], [2.002, 9.75, 8.986], [5.654, 4.928, 6.521], [6.681, 10.021, 8.63], [5.342, 0.362, 8.492], [10.161, 4.511, 14.901], [3.329, 6.605, 10.958], [1.645, 4.833, 9.064], [6.353, 4.644, 7.967], [8.553, 8.902, 7.212], [8.772, 5.144, 15.607], [1.719, 0.686, 8.312], [7.57, 1.906, 10.509], [3.664, 2.827, 13.827], [8.734, 0.803, 10.889], [0.597, 8.189, 14.14], [10.05, 1.727, 11.106], [2.967, 1.622, 5.743], [2.766, 3.223, 5.432], [8.082, 9.222, 8.71], [2.188, 3.916, 7.8], [7.962, 7.766, 9.382], [0.905, 2.506, 10.731], [8.873, 7.211, 5.184], [7.969, 4.474, 8.178], [9.904, 9.843, 5.172], [2.728, 4.519, 6.385], [0.704, 3.996, 10.076], [0.227, 0.651, 5.713], [0.451, 7.987, 6.553], [4.494, 1.259, 5.249], [5.627, 1.784, 12.235], [8.971, 10.188, 9.71], [8.396, 4.782, 9.693], [3.233, 8.733, 8.733], [1.59, 1.692, 9.532], [5.625, 9.654, 11.82], [8.563, 2.838, 5.79], [1.762, 2.629, 12.076], [8.208, 5.837, 5.76], [4.77, 0.872, 9.912], [2.876, 1.287, 7.337], [3.388, 0.612, 12.184], [8.455, 3.114, 7.404], [5.592, 3.574, 5.656], [10.33, 5.343, 13.483], [9.53, 8.482, 5.999], [0.432, 0.506, 7.328], [6.58, 5.996, 5.713], [1.726, 0.815, 5.05], [3.628, 7.969, 10.115], [4.114, 5.325, 6.647], [0.811, 6.047, 8.339], [7.326, 1.817, 5.374], [6.046, 5.588, 12.247], [6.341, 5.54, 13.854], [9.601, 8.723, 14.576], [4.871, 0.507, 11.53], [1.43, 6.865, 7.087], [2.66, 1.738, 13.133], [1.761, 5.754, 5.936], [6.878, 2.675, 11.784], [2.89, 5.441, 9.909], [8.563, 4.352, 5.104], [2.129, 6.809, 12.044], [5.712, 1.647, 7.488], [4.362, 9.633, 8.0], [5.797, 2.002, 5.917], [9.034, 8.047, 15.971], [2.737, 7.598, 7.718], [9.898, 2.016, 5.409], [8.213, 3.068, 21.136], [9.687, 10.067, 22.521], [1.495, 10.084, 17.151], [9.688, 3.067, 22.521], [1.849, 8.317, 21.418], [6.898, 8.342, 19.334], [0.482, 4.815, 22.888], [2.962, 6.567, 21.133], [9.983, 2.909, 14.642], [5.683, 6.569, 20.939], [8.541, 1.318, 22.949], [3.29, 4.817, 22.947], [8.211, 6.57, 21.137], [1.643, 2.995, 17.423], [5.355, 3.132, 18.738], [7.78, 1.38, 17.314], [0.482, 8.318, 22.891], [4.201, 4.783, 15.59], [5.682, 10.067, 20.94], [5.348, 10.055, 18.857], [1.861, 1.002, 14.286], [0.686, 6.544, 18.808], [0.436, 3.066, 20.933], [5.73, 1.317, 22.896], [2.964, 3.067, 21.132], [8.542, 8.319, 22.95], [4.436, 3.066, 22.523], [1.28, 1.252, 19.248], [7.1, 1.318, 21.425], [3.289, 1.318, 22.946], [2.092, 6.62, 17.366], [6.599, 9.952, 17.2], [7.101, 4.818, 21.423], [9.813, 5.119, 18.435], [5.622, 6.481, 18.793], [0.351, 9.877, 18.802], [0.433, 10.066, 20.934], [6.834, 4.756, 19.258], [0.434, 6.568, 20.934], [8.543, 4.82, 22.948], [7.409, 6.758, 15.024], [7.098, 8.319, 21.426], [1.852, 4.816, 21.418], [9.136, 2.678, 17.913], [2.704, 4.745, 16.805], [2.735, 1.264, 17.707], [7.152, 6.661, 11.693], [4.433, 10.067, 22.524], [8.572, 7.902, 13.598], [9.077, 10.374, 17.936], [4.06, 2.658, 16.971], [5.003, 2.971, 15.194], [1.85, 1.318, 21.417], [9.687, 6.568, 22.52], [1.699, 8.398, 19.304], [5.731, 4.817, 22.893], [4.128, 1.396, 19.196], [4.434, 6.566, 22.523], [5.686, 3.066, 20.939], [8.094, 8.54, 17.703], [6.312, 4.171, 11.521], [9.747, 8.051, 18.719], [3.289, 8.317, 22.945], [4.356, 4.94, 18.431], [0.482, 1.318, 22.888], [6.718, 1.312, 19.153], [4.602, 6.145, 11.827], [6.956, 6.723, 17.133], [0.283, 3.318, 18.824], [2.961, 10.068, 21.133], [8.21, 10.068, 21.137], [5.73, 8.317, 22.898], [5.075, 0.865, 15.068], [3.445, 8.86, 15.388], [7.119, 9.1, 12.797], [4.079, 10.258, 17.312], [5.032, 9.694, 15.59], [8.131, 4.56, 17.532], [8.434, 0.156, 12.362], [7.758, 1.405, 15.335], [4.494, 8.119, 18.592], [6.572, 3.135, 17.089], [7.926, 2.743, 13.009], [6.314, 8.476, 14.779], [1.672, 4.807, 19.348], [9.76, 10.299, 14.664], [8.468, 6.46, 10.461], [8.94, 1.536, 14.013], [0.486, 6.832, 12.745], [10.0, 6.991, 11.246], [1.718, 9.762, 14.927], [2.92, 8.444, 17.378]]}, "structure_after_r2SCAN": {"cell_angstrom": [10.5, 10.5, 28.0], "elements": "O O O Si O Si Si Si Si O O O Si O O Si O O Si O Si O O Si O Si O Si O Si O O O O O Si O O Si O Si O O O O O O Si O O O O O O O Si O Si Si Si Si O Si O O O O O Si O O O O Hf O Hf Hf O O O O O O O O O Hf Hf O O O Hf O Hf O O O O Hf O Hf O O O Hf O Hf Hf O O O O Hf Hf Hf O Hf Hf O Hf O O O Hf Hf Hf O O O Hf O Hf O O O O O O O O Hf O O O O O Mg O Ti Mg O O O O O O O O Ti Ti Ti O Mg Mg", "tags": "10100111100101111100001100001000111111010101001000010001111010110101010022122122122221112121112222212211211121221221111211112212122111212111122211111111111111111111", "positions_angstrom": [[1.015, 5.074, 14.947], [8.64, 5.703, 7.331], [2.055, 9.761, 8.97], [5.654, 4.928, 6.521], [6.681, 10.021, 8.63], [5.324, 0.335, 8.417], [10.109, 4.621, 14.314], [3.478, 6.624, 10.802], [1.694, 4.861, 9.037], [6.353, 4.644, 7.967], [8.553, 8.902, 7.212], [8.761, 5.308, 15.005], [1.719, 0.686, 8.312], [7.539, 1.975, 10.133], [3.77, 3.217, 13.297], [8.697, 0.909, 10.593], [0.644, 8.163, 13.723], [9.963, 1.833, 11.0], [2.967, 1.622, 5.743], [2.766, 3.223, 5.432], [8.082, 9.222, 8.71], [2.188, 3.916, 7.8], [7.956, 7.832, 9.546], [0.873, 2.549, 10.7], [8.873, 7.211, 5.184], [7.969, 4.474, 8.178], [9.904, 9.843, 5.172], [2.728, 4.519, 6.385], [0.774, 4.047, 10.084], [0.227, 0.651, 5.713], [0.451, 7.987, 6.553], [4.494, 1.259, 5.249], [5.629, 1.759, 11.939], [9.062, 10.265, 9.509], [8.442, 4.847, 9.681], [3.278, 8.756, 8.654], [1.582, 1.678, 9.558], [5.367, 9.646, 11.805], [8.563, 2.838, 5.79], [1.551, 2.612, 12.148], [8.208, 5.837, 5.76], [4.613, 0.788, 9.795], [2.876, 1.287, 7.337], [3.28, 0.755, 12.164], [8.455, 3.114, 7.404], [5.592, 3.574, 5.656], [10.172, 5.296, 12.808], [9.53, 8.482, 5.999], [0.432, 0.506, 7.328], [6.58, 5.996, 5.713], [1.726, 0.815, 5.05], [3.727, 8.018, 10.02], [4.114, 5.325, 6.647], [0.811, 6.047, 8.339], [7.326, 1.817, 5.374], [6.068, 5.402, 12.073], [6.177, 5.146, 13.696], [9.689, 8.871, 13.996], [4.72, 0.524, 11.419], [1.43, 6.865, 7.087], [2.74, 2.003, 13.082], [1.761, 5.754, 5.936], [6.826, 2.674, 11.44], [3.005, 5.452, 9.784], [8.563, 4.352, 5.104], [2.322, 6.714, 11.935], [5.712, 1.647, 7.488], [4.391, 9.612, 7.849], [5.797, 2.002, 5.917], [9.001, 8.255, 15.357], [2.737, 7.598, 7.718], [9.898, 2.016, 5.409], [8.071, 3.24, 20.471], [9.545, 10.239, 21.856], [1.355, 10.166, 16.461], [9.546, 3.24, 21.856], [1.707, 8.489, 20.752], [6.795, 8.465, 18.681], [0.34, 4.988, 22.223], [2.82, 6.739, 20.468], [9.96, 3.002, 14.242], [5.541, 6.741, 20.274], [8.399, 1.491, 22.284], [3.148, 4.99, 22.282], [8.069, 6.743, 20.472], [1.419, 3.215, 16.702], [5.173, 3.303, 18.109], [7.645, 1.54, 16.723], [0.34, 8.49, 22.226], [4.08, 5.233, 15.167], [5.54, 10.24, 20.275], [5.151, 10.279, 18.2], [2.243, 1.407, 14.527], [0.52, 6.746, 18.162], [0.294, 3.239, 20.268], [5.588, 1.489, 22.231], [2.822, 3.24, 20.467], [8.4, 8.492, 22.284], [4.294, 3.238, 21.858], [1.17, 1.428, 18.505], [6.958, 1.491, 20.76], [3.147, 1.49, 22.281], [1.922, 6.855, 16.731], [6.451, 10.136, 16.607], [6.959, 4.99, 20.758], [9.703, 5.286, 17.779], [5.537, 6.666, 18.13], [0.25, 10.063, 18.128], [0.291, 10.238, 20.269], [6.727, 4.933, 18.612], [0.292, 6.74, 20.269], [8.401, 4.992, 22.283], [7.448, 6.876, 14.369], [6.956, 8.491, 20.761], [1.71, 4.988, 20.752], [8.962, 2.86, 17.327], [2.538, 4.976, 16.291], [2.553, 1.489, 16.766], [7.392, 6.366, 11.949], [4.291, 10.239, 21.859], [8.616, 8.172, 13.002], [8.936, 10.557, 17.349], [3.898, 3.027, 16.363], [5.052, 3.558, 14.717], [1.708, 1.49, 20.752], [9.545, 6.74, 21.855], [1.565, 8.578, 18.672], [5.589, 4.989, 22.228], [3.982, 1.592, 18.433], [4.292, 6.738, 21.858], [5.544, 3.239, 20.274], [7.957, 8.722, 17.05], [6.164, 4.118, 11.126], [9.61, 8.238, 18.06], [3.147, 8.49, 22.28], [4.23, 5.14, 17.918], [0.34, 1.49, 22.223], [6.571, 1.497, 18.526], [4.814, 6.258, 11.601], [6.947, 6.826, 16.475], [0.15, 3.475, 18.167], [2.819, 10.24, 20.468], [8.068, 10.241, 20.471], [5.588, 8.49, 22.233], [5.164, 1.18, 14.614], [3.424, 9.112, 14.67], [7.042, 9.344, 12.551], [3.926, 10.44, 16.629], [4.989, 9.968, 14.966], [8.005, 4.762, 16.938], [8.27, 0.288, 12.022], [7.915, 1.185, 14.794], [4.388, 8.294, 17.905], [6.455, 3.321, 16.417], [7.886, 2.87, 12.633], [6.329, 8.553, 14.318], [1.556, 4.982, 18.659], [10.12, 10.423, 13.936], [8.607, 6.479, 10.525], [8.996, 1.624, 13.504], [0.624, 6.785, 12.428], [10.259, 7.125, 10.88], [1.68, 9.993, 14.357], [2.83, 8.621, 16.676]]}, "run_times": ["melt and quench of 2 cells with the learned potential PET-MAD, 64 runs (164 atoms): 3,174 to 5,339 s each on 4 vCPUs (AMD EPYC, Intel Xeon).", "r²SCAN relaxation, 128 runs (164 atoms): 105 to 850 s each on 16 vCPUs (AMD EPYC, Intel Xeon).", "HSE06 single point, 4 runs (164 atoms): 424 to 1,184 s each on 16 vCPUs (AMD EPYC, Intel Xeon)."]}